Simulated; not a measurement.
{"material": "amorphous SiO₂/largely crystalline HfO₂ with an oxide layer of 50% Ba and 50% In, at 3.6×10¹⁴ cations/cm²", "family": "thinner and thicker dipole layers between amorphous silica and largely crystalline hafnia", "design": {"dopant": "Ba", "codopant": "In", "share": 50, "cations": 4}, "added_cations_1e14_per_cm2": {"Ba": 1.81, "In": 1.81}, "method": "Learned potentials made this structure. NEP89 quenched the two films, and PET-MAD relaxed them, and then, with every mass set to 25 u, melted the middle of the stack at 5000 K, held it at 3200 K for 4.5 ps, cooled it to 1400 K in 9 ps and then to 100 K, and relaxed it. r²SCAN at 500 eV (PAW, Γ point, dipole correction) then relaxed it for up to 12 steps, towards 0.12 eV/Å. Atoms tagged 0 stayed where the potentials put them, and those tagged 2 moved as one body. The undoped stacks' and crystalline oxides' values were calculated beforehand in the DFT code, with the same PAW files. A threshold shift is the vacuum step of a blank, which is the same stack with a layer of HfO₂, less this stack's. The blank's layer has as many cations as this one. What HSE06 adds to the blank is taken from a blank with eight. No cell was tested for whether bonds still join the silica to the hafnia.", "check_against_measurements": "At this dose the method failed its check. With La, Al and Y, mean shifts from the blank were 0.165 V off, where predicting no shift gives 0.166, though the three came out in the measured order. From the stack with no layer, which wasn't the check's zero, they were 0.05 V off. The measured values were interpolated or scaled from other doses, and the other elements and quantities are unchecked at this one. No measured shift was compared for Ba. No measured shift was compared for In.", "limits": "There is no silicon channel, gate metal or fixed charge, and the layer was put at the interface by hand. The potentials have no explicit long-range electrostatics. PET-MAD's energies favour large dipoles more than r²SCAN's do, so it probably exaggerates differences between layers. The slab's free faces can set its gap. The melt's height is fixed by an assumed volume for each oxide, which the added thickness mostly repeats.", "note": "This is one small glass. Its step scatters from glass to glass by 0.6 to 1.2 V, depending on the layer, so only the mean of many is a prediction. A state's shares are as the DFT code divides it among the atoms, and another division would give other shares.", "zero_of_the_shifts": "The blank only adds HfO₂ to HfO₂, which should shift nothing, yet its vacuum step lies 0.21 ± 0.05 V from that of the stack with no layer, for an unknown cause. So the zero of these shifts is unsure by about that much, and those from the blank were mostly more negative than the measured ones.", "threshold_shift_of_all_cells_V": {"mean": -0.468, "standard_error": 0.082, "cells": 128, "mean_from_the_stack_with_no_layer": -0.255}, "r2SCAN": {"vacuum_step_hafnia_less_silica_eV": -0.544, "slab_gap_eV": 3.5, "highest_filled_state_shares": {"Si": 0.0, "O": 0.95, "Hf": 0.05, "In": 0.0, "Ba": 0.0}, "lowest_empty_state_shares": {"Si": 0.06, "O": 0.57, "Hf": 0.08, "In": 0.28, "Ba": 0.02}, "threshold_shift_V": -0.897, "largest_force_left_eV_per_angstrom": 0.079, "dopants": {"Ba": {"effective_coordination_number": 5.81, "oxygen_bond_angstrom": 2.743, "share_of_its_oxygens_on_Si": 0.17, "share_of_its_oxygens_on_Hf": 0.92}, "In": {"effective_coordination_number": 4.39, "oxygen_bond_angstrom": 2.116, "share_of_its_oxygens_on_Si": 0.44, "share_of_its_oxygens_on_Hf": 0.56}}, "Si_O_Si_bridges": 45, "oxygens_on_one_Si": 6, "O_O_bonds": 0}, "structure_from_the_learned_potentials": {"cell_angstrom": [10.5, 10.5, 28.0], "elements": "Si Si Si O O Si O Si O O O O O Si O Si O Si O O O Si O O Si O O O O O Si Si Si O Si Si O Si O O O O Si O Si O O O O O Si Si O O O Si Si O O O Si O O Si O O O O O O O O O O Hf O Hf Hf Hf O O Hf O O O O O O Hf Hf O Hf Hf O O Hf Hf O O Hf Hf Hf O O O Hf O Hf O Hf Hf O O O O O Hf O O Hf O O O O O O O O O O Hf O O O O O Hf O O Hf O O O Hf O In Ba In O O Ba O O", "tags": "011111111000010101011101111100100011001111100111110000000001000010010111211122221121122112212122121221212111221211121122111121211211222121222221111111111", "positions_angstrom": [[6.223, 4.49, 6.513], [5.236, 4.395, 9.156], [8.781, 2.98, 11.315], [2.451, 1.78, 14.217], [9.264, 7.08, 12.536], [2.611, 5.488, 9.276], [1.168, 4.761, 9.247], [0.319, 7.246, 12.278], [1.035, 6.13, 13.225], [4.187, 0.811, 5.862], [7.568, 8.087, 5.964], [6.368, 3.982, 8.041], [7.666, 4.291, 5.765], [3.56, 2.868, 13.873], [9.73, 7.758, 7.445], [4.532, 0.749, 12.052], [4.166, 2.169, 8.056], [7.305, 0.003, 11.747], [9.373, 4.705, 7.699], [7.691, 4.205, 11.617], [4.592, 2.162, 12.826], [2.615, 8.896, 12.524], [4.89, 8.663, 6.317], [3.101, 4.423, 17.823], [7.858, 7.781, 12.885], [6.054, 5.542, 9.968], [6.915, 6.94, 11.884], [6.733, 9.636, 10.502], [3.679, 10.112, 8.156], [10.27, 10.38, 7.173], [6.934, 9.452, 8.919], [9.988, 9.17, 8.187], [6.169, 7.696, 6.773], [6.127, 0.39, 8.338], [6.572, 5.405, 11.493], [3.955, 4.458, 11.65], [9.416, 6.224, 5.416], [9.2, 7.764, 5.91], [9.421, 3.261, 9.836], [3.066, 5.541, 10.84], [0.967, 8.697, 12.79], [2.75, 8.568, 10.925], [1.699, 8.024, 9.806], [8.571, 9.499, 8.864], [10.389, 3.931, 8.712], [7.316, 7.554, 14.4], [8.024, 1.449, 11.421], [4.606, 3.522, 10.429], [2.43, 7.012, 8.794], [3.314, 10.349, 12.621], [9.216, 4.729, 6.069], [3.746, 9.859, 6.536], [6.428, 7.874, 8.396], [5.076, 3.48, 5.907], [2.205, 9.547, 5.995], [0.645, 10.102, 5.839], [0.906, 2.618, 6.17], [0.977, 9.071, 8.807], [0.717, 1.18, 5.368], [3.861, 4.907, 8.415], [3.995, 2.358, 6.436], [5.842, 6.102, 6.475], [2.51, 2.918, 6.044], [4.596, 0.791, 8.819], [4.433, 0.826, 10.431], [0.59, 2.769, 7.79], [10.373, 3.712, 5.493], [3.177, 8.022, 13.771], [10.183, 8.895, 5.144], [10.398, 0.689, 17.165], [5.932, 0.135, 12.611], [5.265, 5.036, 12.417], [9.805, 4.697, 21.034], [9.603, 1.686, 14.908], [8.425, 6.251, 15.67], [1.057, 3.554, 15.551], [1.056, 0.562, 21.326], [6.304, 8.47, 22.423], [2.8, 3.224, 22.426], [6.304, 9.944, 21.034], [4.384, 0.752, 19.209], [9.978, 1.815, 18.757], [6.304, 1.972, 20.841], [9.845, 5.7, 17.127], [9.35, 3.201, 17.456], [4.552, 1.927, 22.799], [1.054, 1.932, 22.799], [2.501, 1.285, 17.094], [6.251, 0.941, 18.385], [9.804, 3.226, 22.426], [2.806, 9.947, 21.04], [9.682, 6.981, 18.651], [6.301, 3.222, 22.425], [7.913, 6.186, 19.279], [1.054, 7.18, 22.799], [9.807, 8.475, 22.428], [1.538, 9.876, 17.755], [2.805, 1.974, 20.84], [6.965, 4.539, 16.271], [4.554, 0.56, 21.325], [4.552, 5.808, 21.319], [8.277, 2.911, 15.878], [6.307, 7.22, 20.837], [6.143, 9.363, 18.052], [8.05, 1.927, 22.797], [1.024, 1.389, 15.512], [2.9, 3.949, 12.805], [3.121, 2.335, 18.682], [8.055, 7.177, 22.792], [1.054, 5.813, 21.323], [6.321, 7.351, 18.578], [1.05, 4.374, 22.852], [8.121, 0.883, 19.156], [5.104, 2.82, 17.985], [7.039, 1.41, 16.549], [4.553, 4.368, 22.847], [0.996, 4.553, 17.276], [1.114, 3.136, 18.72], [9.81, 1.976, 20.842], [2.805, 8.472, 22.426], [1.444, 9.757, 15.654], [7.938, 7.493, 17.253], [8.962, 4.537, 14.683], [4.698, 6.153, 19.273], [8.052, 4.37, 22.848], [2.045, 6.321, 16.538], [9.807, 9.947, 21.039], [5.138, 6.567, 16.963], [10.02, 3.008, 12.314], [6.303, 4.694, 21.034], [2.959, 6.649, 18.416], [1.15, 0.625, 19.3], [4.556, 7.175, 22.792], [2.803, 7.224, 20.839], [9.815, 7.226, 20.84], [3.055, 8.549, 17.885], [8.053, 5.809, 21.321], [9.873, 7.49, 15.158], [2.801, 4.696, 21.037], [8.054, 0.558, 21.326], [4.556, 9.617, 22.85], [8.053, 9.619, 22.851], [1.056, 9.622, 22.856], [5.005, 4.435, 16.755], [8.129, 9.396, 12.642], [1.404, 7.632, 15.028], [8.69, 9.719, 15.933], [0.282, 4.241, 13.682], [1.065, 6.032, 19.088], [0.014, 8.644, 18.059], [4.743, 8.808, 15.662], [0.565, 7.22, 10.678], [4.283, 3.619, 15.104]]}, "structure_after_r2SCAN": {"cell_angstrom": [10.5, 10.5, 28.0], "elements": "Si Si Si O O Si O Si O O O O O Si O Si O Si O O O Si O O Si O O O O O Si Si Si O Si Si O Si O O O O Si O Si O O O O O Si Si O O O Si Si O O O Si O O Si O O O O O O O O O O Hf O Hf Hf Hf O O Hf O O O O O O Hf Hf O Hf Hf O O Hf Hf O O Hf Hf Hf O O O Hf O Hf O Hf Hf O O O O O Hf O O Hf O O O O O O O O O O Hf O O O O O Hf O O Hf O O O Hf O In Ba In O O Ba O O", "tags": "011111111000010101011101111100100011001111100111110000000001000010010111211122221121122112212122121221212111221211121122111121211211222121222221111111111", "positions_angstrom": [[6.223, 4.49, 6.513], [5.262, 4.453, 9.157], [8.798, 3.046, 11.329], [2.574, 1.898, 14.227], [9.343, 7.175, 12.545], [2.618, 5.516, 9.247], [1.178, 4.784, 9.2], [0.399, 7.335, 12.294], [1.135, 6.247, 13.242], [4.187, 0.811, 5.862], [7.568, 8.087, 5.964], [6.368, 3.982, 8.041], [7.666, 4.291, 5.765], [3.673, 2.99, 13.884], [9.73, 7.758, 7.445], [4.564, 0.857, 12.042], [4.166, 2.169, 8.056], [7.327, 0.064, 11.734], [9.373, 4.705, 7.699], [7.696, 4.266, 11.583], [4.689, 2.263, 12.826], [2.664, 9.013, 12.485], [4.89, 8.663, 6.317], [3.278, 4.654, 17.821], [7.931, 7.862, 12.874], [6.089, 5.617, 9.932], [7.002, 7.015, 11.858], [6.752, 9.676, 10.5], [3.679, 10.112, 8.156], [10.27, 10.38, 7.173], [6.934, 9.462, 8.92], [9.988, 9.17, 8.187], [6.169, 7.696, 6.773], [6.127, 0.39, 8.338], [6.615, 5.495, 11.46], [3.993, 4.559, 11.638], [9.416, 6.224, 5.416], [9.2, 7.764, 5.91], [9.444, 3.274, 9.844], [3.066, 5.588, 10.81], [1.024, 8.813, 12.747], [2.81, 8.633, 10.894], [1.742, 8.056, 9.803], [8.571, 9.499, 8.864], [10.389, 3.931, 8.712], [7.384, 7.657, 14.389], [8.038, 1.518, 11.434], [4.65, 3.602, 10.441], [2.46, 7.046, 8.775], [3.307, 10.491, 12.561], [9.216, 4.729, 6.069], [3.746, 9.859, 6.536], [6.428, 7.874, 8.396], [5.076, 3.48, 5.907], [2.205, 9.547, 5.995], [0.645, 10.102, 5.839], [0.906, 2.618, 6.17], [0.977, 9.071, 8.807], [0.717, 1.18, 5.368], [3.882, 4.931, 8.402], [3.995, 2.358, 6.436], [5.842, 6.102, 6.475], [2.51, 2.918, 6.044], [4.596, 0.791, 8.819], [4.476, 0.912, 10.422], [0.59, 2.769, 7.79], [10.373, 3.712, 5.493], [3.25, 8.186, 13.75], [10.183, 8.895, 5.144], [10.552, 0.916, 17.204], [5.946, 0.187, 12.592], [5.297, 5.173, 12.384], [10.0, 4.997, 21.054], [9.741, 1.879, 14.925], [8.568, 6.427, 15.694], [1.21, 3.749, 15.548], [1.251, 0.862, 21.347], [6.5, 8.77, 22.444], [2.996, 3.524, 22.446], [6.5, 10.244, 21.055], [4.564, 1.003, 19.226], [10.154, 2.067, 18.777], [6.499, 2.272, 20.861], [10.012, 5.92, 17.138], [9.475, 3.41, 17.467], [4.748, 2.227, 22.819], [1.25, 2.232, 22.819], [2.648, 1.492, 17.1], [6.428, 1.156, 18.397], [10.0, 3.526, 22.446], [3.001, 10.247, 21.06], [9.879, 7.211, 18.667], [6.497, 3.523, 22.446], [8.101, 6.455, 19.296], [1.25, 7.48, 22.82], [10.003, 8.775, 22.448], [1.709, 10.099, 17.772], [3.0, 2.274, 20.861], [7.107, 4.729, 16.269], [4.749, 0.86, 21.346], [4.747, 6.109, 21.34], [8.414, 3.099, 15.893], [6.503, 7.521, 20.857], [6.336, 9.586, 18.051], [8.246, 2.228, 22.817], [1.149, 1.585, 15.545], [2.975, 4.043, 12.813], [3.278, 2.557, 18.685], [8.251, 7.477, 22.813], [1.249, 6.114, 21.343], [6.498, 7.586, 18.599], [1.246, 4.674, 22.873], [8.297, 1.135, 19.172], [5.263, 3.03, 17.956], [7.189, 1.595, 16.55], [4.748, 4.668, 22.867], [1.173, 4.789, 17.251], [1.285, 3.377, 18.693], [10.006, 2.276, 20.863], [3.0, 8.773, 22.446], [1.528, 9.947, 15.677], [8.081, 7.692, 17.236], [9.103, 4.717, 14.702], [4.878, 6.432, 19.296], [8.248, 4.67, 22.869], [2.203, 6.531, 16.526], [10.002, 10.247, 21.059], [5.286, 6.742, 16.969], [10.03, 3.135, 12.327], [6.499, 4.994, 21.054], [3.147, 6.874, 18.407], [1.355, 0.882, 19.311], [4.751, 7.475, 22.813], [2.998, 7.524, 20.859], [10.01, 7.526, 20.86], [3.21, 8.763, 17.859], [8.248, 6.109, 21.342], [9.977, 7.693, 15.131], [2.996, 4.996, 21.058], [8.249, 0.859, 21.346], [4.752, 9.917, 22.871], [8.248, 9.919, 22.872], [1.252, 9.922, 22.876], [5.146, 4.618, 16.726], [8.172, 9.479, 12.621], [1.506, 7.834, 15.048], [8.854, 9.911, 16.015], [0.377, 4.352, 13.677], [1.25, 6.286, 19.091], [0.147, 8.894, 18.071], [4.986, 8.87, 15.554], [0.626, 7.256, 10.692], [4.418, 3.76, 15.083]]}, "run_times": ["melt and quench of 2 cells with the learned potential PET-MAD, 64 runs (153 atoms): 2,117 to 4,718 s each on 4 vCPUs (AMD EPYC, Intel Xeon).", "r²SCAN relaxation, 128 runs (153 atoms): 93 to 873 s each on 16 vCPUs (AMD EPYC, Intel Xeon).", "HSE06 single point, 4 runs (153 atoms): 339 to 853 s each on 16 vCPUs (AMD EPYC, Intel Xeon)."]}